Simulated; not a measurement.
{"formula": "Mg14GaAl", "space_group": "P-6m2", "property": "orbital make-up of the electronic states", "method": {"name": "r²SCAN, with Löwdin's projections of the states", "program": "our DFT code", "known_error": "In our tests on 61 crystals, our DFT code and VASP agreed within 0.05 eV on a centre and 1 point on a share nine times in ten, but another choice of orbitals often changes a share by 10 to 60% of itself, and typically moves a centre by 0.1 eV, or by 0.3 for an early metal's d and 0.7 for a metal's p."}, "notes": ["Our DFT code projects the states on free atoms' orbitals, made orthogonal by Löwdin's method, and our own script averages over energy, so counts and shares are approximate.", "A shell's centre is the mean energy of the middle 80% of its filled states, over all its element's atoms, and its marks are the means around their 10% and 90% points. Its count includes its share of the bonds, so a formally empty shell has one too.", "Energies are from the Fermi level, and states are counted down to −17 eV. A shell may have gaps between its marks, so its centre is a mean and needn't be a level. Weight in a distant band can pull a mark far out, and the centre too.", "Densities of states are of both spins, and are converged to about 5%, except beside narrow peaks and in dips. Those at the Fermi level are averaged over about 0.1 eV, so beside a steep edge they take in its tail."], "caution": "Some of these results are doubtful; see the notes after them.", "structure": {"cell": {"a": 6.256, "c": 10.157}, "sites": [["Mg", "2g", 0, 0, 0.2504], ["Mg", "3j", 0.8339, 0.1661, 0], ["Mg", "3k", 0.8335, 0.1665, 0.5], ["Mg", "6n", 0.4976, 0.5024, 0.2494], ["Ga", "1c", "1/3", "2/3", 0], ["Al", "1d", "1/3", "2/3", 0.5]], "relaxed_in": "r²SCAN", "starting_structure": "a calculated one from the Materials Project"}, "values": {"filled_shells": {"Ga 4s": {"electrons_per_atom": 1.8, "centre_eV": -6.06, "lower_mark_eV": -7.9, "upper_mark_eV": -2.1}, "Ga 4p": {"electrons_per_atom": 3.5, "centre_eV": -2.65, "lower_mark_eV": -5.1, "upper_mark_eV": -0.7}, "Al 3p": {"electrons_per_atom": 3.5, "centre_eV": -2.68, "lower_mark_eV": -5.1, "upper_mark_eV": -0.7}}, "states_at_the_fermi_level_per_eV_per_atom": 0.37, "mean_states_per_eV_per_atom_in_ranges_from_the_fermi_level": {"−1.5 to 0 eV": 0.36, "−0.3 to 0 eV": 0.35, "0 to 0.3 eV": 0.4, "0 to 1.5 eV": 0.42}, "shares_at_the_fermi_level_percent": {"Ga 4p": 8, "Al 3p": 8, "Ga 4s": 1, "the rest": 82}, "states_at_the_fermi_level_per_eV_per_atom_of_its_element": {"Ga 4s": 0.067, "Ga 4p": 0.49, "Al 3p": 0.48}}, "ground_state": {"method": "r²SCAN", "program": "our DFT code", "energy_above_hull_meV_per_atom": 29, "magnetic_order": "none"}, "notes_on_the_results": {"notes": ["Within 1.5 eV of the Fermi level the density of states, per eV and atom and averaged over about 0.1 eV, is highest (0.45) at +1.15 eV. Within 1.5 eV of the Fermi level it is lowest (0.32) at −0.40 eV.", "The rest of the states lies in shells that aren't named, such as most elements' outer s, or in no orbital, as between the atoms. At the Fermi level it is so large that the named shells are a poor description. Most metals' empty p shells aren't projected on, so their neighbours' counts and shares take in part of that weight.", "The remaining notes are on the crystal's structure and ground state.", "Learned potentials relaxed some other structures of this formula and put them higher, and DFT didn't calculate them, so one may still be lower."]}, "run_times": {"this_property": ["Our DFT code, r²SCAN single point with density of states (16 atoms, 196 k-points, 1,008-point k-mesh for the density of states): 28 s on 16 vCPUs (AMD EPYC)."]}}